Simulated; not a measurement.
{"formula": "Lu(HSeO3)(SeO3)·2H2O", "space_group": "P2_12_12_1", "property": "Bader charges", "method": {"name": "r²SCAN+rVV10, with Bader's analysis of the density", "program": "our DFT code", "known_error": "In our tests on over 100 crystals, our DFT code's and VASP's mean charges of an element differed by 0.01 e in the median, and by about 0.3 e at most, in perchlorates, where our DFT code's match a calculation with all the electrons."}, "notes": ["Sites are numbered by element in the order of the structure's list, and are given only where an element's atoms differ by 0.05 e or more.", "A Bader charge is not an oxidation state: in a salt it's usually smaller, and in an alloy it also counts how the atoms share the space.", "Our own script averages the atoms' charges, and gives any maximum of the density on a bond between two like atoms of a non-metal or metalloid to those atoms.", "The remaining notes are on the crystal's structure and ground state.", "The gap in r²SCAN+rVV10 is typically 20 to 30% too narrow, by our tests."], "values": {"mean_charges_e": {"Lu": 2.3, "H": 0.63, "Se": 2.1, "O": -1.21}, "charges_of_unlike_sites_e": {"H1": 0.62, "H2": 0.63, "H3": 0.66, "H4": 0.61, "H5": 0.65, "O1": -1.19, "O2": -1.15, "O3": -1.18, "O4": -1.24, "O5": -1.29, "O6": -1.19, "O7": -1.22, "O8": -1.2}, "mean_basin_volumes_Å3": {"Lu": 11.3, "H": 1.7, "Se": 15.9, "O": 15.3}}, "structure": {"cell": {"a": 6.468, "b": 6.789, "c": 15.836}, "sites": [["Lu", "4a", 0.1228, 0.118, 0.2171], ["H", "4a", 0.0412, 0.2545, 0.8985], ["H", "4a", 0.025, 0.4263, 0.1016], ["H", "4a", 0.1084, 0.2569, 0.0399], ["H", "4a", 0.182, 0.0764, 0.9167], ["H", "4a", 0.1858, 0.167, 0.5483], ["Se", "4a", 0.129, 0.3269, 0.4229], ["Se", "4a", 0.1508, 0.3767, 0.7268], ["O", "4a", 0.0368, 0.8882, 0.699], ["O", "4a", 0.0572, 0.2074, 0.5176], ["O", "4a", 0.1095, 0.9093, 0.1014], ["O", "4a", 0.0878, 0.1684, 0.9438], ["O", "4a", 0.1119, 0.3087, 0.0986], ["O", "4a", 0.1467, 0.1206, 0.362], ["O", "4a", 0.1852, 0.4392, 0.2598], ["O", "4a", 0.1906, 0.8008, 0.2667]], "relaxed_in": "r²SCAN+rVV10", "starting_structure": "a measured one from the Crystallography Open Database"}, "ground_state": {"method": "r²SCAN+rVV10", "program": "our DFT code", "energy_above_hull_meV_per_atom": 0, "magnetic_order": "none"}, "run_times": {"this_property": ["Our DFT code, r²SCAN+rVV10 single point with Bader charges (64 atoms, 60 k-points): 73 s on 16 vCPUs (AMD EPYC)."]}}